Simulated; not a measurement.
{"formula": "Ca4GaSnN2", "space_group": "Amm2", "property": "Bader charges", "method": {"name": "r²SCAN, with Bader's analysis of the density", "program": "our DFT code", "known_error": "In our tests on over 100 crystals, our DFT code's and VASP's mean charges of an element differed by 0.01 e in the median, and by about 0.3 e at most, in perchlorates, where our DFT code's match a calculation with all the electrons."}, "notes": ["A Bader charge is not an oxidation state: in a salt it's usually smaller, and in an alloy it also counts how the atoms share the space.", "Our own script averages the atoms' charges, and gives any maximum of the density on a bond between two like atoms of a non-metal or metalloid to those atoms.", "Electrons between the atoms, as in an electride, count as an atom's unless the density has a maximum there.", "The values leave out spin–orbit coupling."], "structure": {"cell": {"a": 4.837, "b": 3.497, "c": 19.779}, "sites": [["Ca", "2a", 0, 0, 0], ["Ca", "2a", 0, 0, 0.1649], ["Ca", "2b", 0.5, 0, 0.3995], ["Ca", "2b", 0.5, 0, 0.564], ["Ga", "2a", 0, 0, 0.8257], ["Sn", "2b", 0.5, 0, 0.7472], ["N", "2a", 0, 0, 0.5848], ["N", "2b", 0.5, 0, 0.9798]], "relaxed_in": "r²SCAN", "starting_structure": "a calculated one from the Open Quantum Materials Database"}, "values": {"mean_charges_e": {"Ca": 1.38, "Ga": -0.63, "Sn": -0.9, "N": -1.99}, "mean_basin_volumes_Å3": {"Ca": 14.2, "Ga": 31.5, "Sn": 38.9, "N": 20.1}}, "ground_state": {"method": "r²SCAN", "program": "our DFT code", "energy_above_hull_meV_per_atom": 88, "magnetic_order": "none"}, "run_times": {"this_property": ["Our DFT code, r²SCAN single point with Bader charges (8 atoms, 560 k-points): 31 s on 4 vCPUs (AMD EPYC)."]}}